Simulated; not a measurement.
{"formula": "SrRh3Cu2", "space_group": "P6/mmm", "property": "relaxed structure and formation energy", "method": {"name": "r²SCAN", "program": "dft", "known_error": "On alloys and other crystals with few anions or none in our tests, it missed measured formation enthalpies by 0.05 eV per atom and volumes by 1.5% on average. Its competing phases and elements may have used any of our builds. Put on one zero, their energies agreed within 0.13 meV per atom in nine of ten, but about one magnetic run in fifty ended in another state."}, "notes": ["A learned potential took the relaxation's first steps, and DFT finished it. No distortion of lower symmetry was looked for, except any that an order of spins or orbitals brings, so the crystal may be unstable against one.", "The hull is built from a list of measured and predicted phases of these elements, in the same method. Most of those were relaxed by a learned potential and then loosely by DFT, which in a few left the potential's cell as it was.", "In our tests the cohesive energies of 22 transition metals missed by 0.4 eV per atom on average, and a compound carries its elements' errors in proportion.", "The states at the Fermi level are averaged over about 0.1 eV.", "The formation energy is relative to fcc Sr (ferromagnetic in r²SCAN, unlike the real metal; the moments lower that metal by about 8 meV per Sr atom), fcc Rh and fcc Cu.", "Our list of phases has no other structure of this formula, so none was compared.", "The calculation leaves out spin–orbit coupling, which is strong on Rh, and can change or remove the moments, and with them the order and any gap.", "r²SCAN can give a metal moments that are too large, or that the real one lacks, and can choose the wrong order."], "values": {"formation_energy_eV_per_atom": -0.115, "energy_above_hull_meV_per_atom": 31, "cohesive_energy_eV_per_atom": 4.43, "band_gap_eV": 0.0, "states_at_fermi_level_per_eV_per_atom": 0.58, "unenhanced_sommerfeld_coefficient_mJ_per_K2_per_mol_of_atoms": 1.37, "density_g_per_cm3": 8.7, "volume_Å3_per_atom": 16.66, "magnetic_order": "antiferromagnetic", "kind_of_order_is_decided_in_this_method": true, "net_moment_μB_per_formula_unit": 0.0, "dimensions_of_bonding": 3, "is_polar": false, "nearest_neighbours_Å": {"Rh–Cu": 2.56, "Sr–Cu": 3.07}, "neighbours": {"Sr": "6 Cu at 3.07 Å and 12 Rh at 3.35 Å", "Rh": "4 Cu at 2.56 Å, 4 Rh at 2.65 Å and 4 Sr at 3.35 Å [icosahedron]", "Cu": "6 Rh at 2.56 Å, 3 Sr at 3.07 Å and 3 Cu at 3.07 Å"}, "lowest_mixture_of_other_formulas": [{"formula": "SrRh2Cu3", "space_group": "P6/mmm", "share_of_atoms": 0.667, "formation_energy_eV_per_atom": -0.149, "structure_is_from": "our own calculations"}, {"formula": "SrRh2", "space_group": "Fd-3m", "share_of_atoms": 0.167, "formation_energy_eV_per_atom": -0.278, "structure_is_from": "the Materials Project"}, {"formula": "Rh", "share_of_atoms": 0.167}], "energy_above_that_mixture_meV_per_atom": 31}, "structure": {"cell": {"a": 5.31, "c": 4.093}, "sites": [["Sr", "1a", 0, 0, 0], ["Rh", "3g", 0.5, 0, 0.5], ["Cu", "2c", "1/3", "2/3", 0]], "relaxed_in": "r²SCAN", "before_relaxation": {"source": "a calculated one from the Alexandria database", "space_group": "P6/mmm", "cell": {"a": 5.375, "c": 4.122}, "sites": [["Sr", "1a", 0, 0, 0], ["Rh", "3g", 0.5, 0, 0.5], ["Cu", "2c", "1/3", "2/3", 0]]}}, "run_times": {"relaxation_and_ground_state": ["The learned potential PET-MAD, first guess at the structure, which DFT may not use (6 atoms): 18 s on 4 vCPUs (Intel Xeon).", "r²SCAN single point, 7 runs: from 8 s (6 atoms, 640 k-points, light settings) to 25 s (6 atoms, 640 k-points, spin-polarised, light settings) on 4 vCPUs (AMD EPYC), summing to 1.9 min.", "r²SCAN single point, 4 runs (12 atoms, spin-polarised): from 16 s (320 k-points, light settings) to 22 s (384 k-points, light settings) on 16 vCPUs (AMD EPYC), summing to 77 s.", "r²SCAN relaxation (6 atoms, 441 k-points, spin-polarised, 5 steps): 22 s on 4 vCPUs (AMD EPYC).", "r²SCAN relaxation, 2 runs (spin-polarised, 4 steps): 13 s (6 atoms, 1,200 k-points) and 13 s (12 atoms, 245 k-points) on 16 vCPUs (AMD EPYC).", "r²SCAN single point, 2 runs (12 atoms, 320 k-points, spin-polarised, light settings): 67 s to 2.1 min each on 16 vCPUs (AMD EPYC).", "r²SCAN single point with band energies (12 atoms, 600 k-points, bands at 112 k-points, spin-polarised): 33 s on 16 vCPUs (AMD EPYC).", "Together these used 98 vCPU-minutes."]}}